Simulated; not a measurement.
{"formula": "Mg3CdTe4", "space_group": "P-43m", "property": "a dopant's or impurity's charge states, levels and formation energy", "of": {"defect": "Er on Cd's site"}, "series": ["Guests on Cd's site in Mg3CdTe4 (P-43m)", "Er on Cd's site in different crystals"], "results": {"r²SCAN+rVV10": {"method": {"name": "r²SCAN+rVV10 supercell at one k-point, searched from several starting structures in PBEsol, corrected for its size, and set against HSE06's band edges, with the energies of the states that are stable or nearly so from a larger supercell of 96 atoms, with the 4f electrons of Er held in the core, as many as Er³⁺ has", "program": "VASP 6.6.1 for the supercells and the alignment of the band edges, and our DFT code for the host's permittivities, gap in HSE06 and competing phases, with our own scripts for the search, the relaxations and the size correction", "known_error": "As it's run here, 16 levels of single donors were 0.12 eV from measured ones on average, or 39% of their mean depth. It gave no value for 4 more, which may be the harder ones. The tests of the method as it's run here weren't blind: the calculation, and our rules for which values count, were refined after results on those cases had been seen, though nothing was fitted to them. With earlier builds and no larger supercell, a blind test missed our pass mark on 20 donors, whose depths were 0.15 eV from measured ones on average (75% of the mean depth). Any level at which the 4f shell of Er gains or loses an electron is missing, and so is any charge that needs one. Formation energies were checked only for 8 interstitial 3d metals in Si, and were 0.43 eV (16%) from measured ones on average, and mostly too low.", "formation_energies": "They are VASP's, all raised by 0.03 eV, which is our DFT code's difference from it on single points at a charge of +1, each with its own elements. That is because VASP's PAW files here are lighter."}, "values": {"host_band_gap_in_HSE06_eV": 2.75, "stable_charges": [1, 0], "transition_levels": [{"charges": "+1/0", "rests_on": "a hydrogen-like model with r²SCAN's band mass", "above_valence_band_eV": 2.71, "below_conduction_band_eV": 0.04, "kind": "shallow donor"}], "formation_energy_with_fermi_level_at_valence_band_top_eV": {"+1": -2.94, "0": -0.23, "-1": 2.8}, "formation_energy_with_fermi_level_in_mid_gap_eV": -1.57, "growth_for_these_energies": {"chemical_potentials_from_elements_at_0_K_eV": {"Er": 0.0, "Cd": 0.0}}}, "bader_charges": {"method": "Bader's partition of r²SCAN+rVV10's density in our DFT code, on VASP's structures and spins, in units of e. They are usually much smaller than formal charges.", "by_the_cell's_charge": {"+1": {"guest": 1.79, "atom_that_it_replaces": 0.62, "nearest_neighbours": [{"element": "Te", "count": 4, "mean_charge": -1.47, "in_the_perfect_crystal": -1.36}]}}}, "second_code": {"method": "Our DFT code repeated the stable states in r²SCAN+rVV10 as single points on VASP's structures and spins, with its own PAW files and its own energies of the elements. It then searched each for a lower electronic state, with the spin free and the atoms held. The structures, the band edges, any change in a larger supercell and any hydrogen-like estimate are taken from the first calculation, so those aren't checked.", "formation_energy_from_the_elements_in_mid_gap": {"VASP_eV": -1.59, "dft_eV": -1.57, "difference_as_percent": 1.6}, "search_by_charge": {"+1": "It found no state more than 0.05 eV lower."}}}, "HSE06": {"method": {"name": "HSE06 supercell at one k-point, with the atoms relaxed from where r²SCAN+rVV10 left them after a search in PBEsol, and corrected for its size, with r²SCAN+rVV10's changes of energy in a larger supercell of 96 atoms, with the 4f electrons of Er held in the core, as many as Er³⁺ has", "program": "Our DFT code, after the semilocal runs in VASP 6.6.1, with our own scripts for the search, the relaxations and the size correction", "known_error": "As it's run here, 19 levels of single donors were 0.10 eV from measured ones on average, or 32% of their mean depth. It gave no value for 1 more, which may be the harder ones. The tests of the method as it's run here weren't blind: the calculation, and our rules for which values count, were refined after results on those cases had been seen, though nothing was fitted to them. With an earlier build of VASP, no larger supercell and the atoms held, a blind test missed our pass mark on 20 donors, whose depths were 0.13 eV from measured ones on average (59% of the mean depth). Any level at which the 4f shell of Er gains or loses an electron is missing, and so is any charge that needs one."}, "values": {"host_band_gap_eV": 2.75, "stable_charges": [1, 0], "transition_levels": [{"charges": "+1/0", "rests_on": "a hydrogen-like model with r²SCAN's band mass", "above_valence_band_eV": 2.71, "below_conduction_band_eV": 0.04, "kind": "shallow donor"}]}}, "DD-RSH-CAM": {"method": {"name": "DD-RSH-CAM supercell at one k-point, with the atoms relaxed from where r²SCAN+rVV10 left them after a search in PBEsol, and corrected for its size, with r²SCAN+rVV10's changes of energy in a larger supercell of 96 atoms, with the 4f electrons of Er held in the core, as many as Er³⁺ has", "program": "Our DFT code, after the semilocal runs in VASP 6.6.1, with our own scripts for the search, the relaxations and the size correction", "known_error": "As it's run here, 20 levels of single donors were 0.15 eV from measured ones on average, or 50% of their mean depth, and mostly too deep. The tests of the method as it's run here weren't blind: the calculation, and our rules for which values count, were refined after results on those cases had been seen, though nothing was fitted to them. With an earlier build of VASP, no larger supercell and the atoms held, a blind test missed our pass mark on 17 donors, whose depths were 0.19 eV from measured ones on average (79% of the mean depth). Any level at which the 4f shell of Er gains or loses an electron is missing, and so is any charge that needs one."}, "values": {"host_band_gap_eV": 3.35, "stable_charges": [1, 0, -1], "transition_levels": [{"charges": "+1/0", "above_valence_band_eV": 3.15, "below_conduction_band_eV": 0.2}, {"charges": "0/-1", "above_valence_band_eV": 3.24, "below_conduction_band_eV": 0.12}], "capture_of_a_carrier": {"charge_before": 0, "captures": "hole", "zero_phonon_line_eV": 3.15, "relaxation_energy_eV": 0.78, "mean_phonon_energy_meV": 19, "huang_rhys_factor": 41.8, "classical_barrier_to_nonradiative_capture_eV": 1.79, "emission_peak_if_radiative_eV": 2.37, "emission_width_at_300_K_eV": 0.48}}}}, "agreement": "The functionals r²SCAN+rVV10, HSE06 and DD-RSH-CAM agree that this defect can turn positive (a donor level), but not on whether it can also turn negative (an acceptor level): in r²SCAN+rVV10 and HSE06 it is stable at a charge of +1 and 0; in DD-RSH-CAM at +1, 0 and −1. A level counts here however deep it is, and needn't dope the crystal. The one level that can be compared is (+1/0): r²SCAN+rVV10, HSE06 and DD-RSH-CAM put it 99%, 99% and 94% of the way up their gaps, and differ by 5% of the gap. In r²SCAN+rVV10 and HSE06 it is taken as shallow, with a hydrogen-like model's depth. These results aren't independent: the hybrids start from r²SCAN+rVV10's structures and spins, or from each other's, and try no other charge, and r²SCAN+rVV10 takes HSE06's band edges.", "formation_energy_from_the_elements_in_mid_gap": {"about": "The guest comes from its element at 0 K, and any atom that it replaces returns to its own, so no compound limits their chemical potentials. The Fermi level is in the middle of HSE06's gap, and each method has its own lowest charge there. The elements have r²SCAN's structures and magnetic orders in each method, but for weak moments and moves worth under 0.05 eV, and any change that r²SCAN found in a larger supercell is added in each. Unless it's noted otherwise, the r²SCAN and rev-vdW-DF2 values are VASP's, shifted by our DFT code's difference from it on single points in r²SCAN. The HSE06 value comes from the same code and supercells as its levels, with no dispersion forces. The rev-vdW-DF2 value comes from single points in VASP on r²SCAN's structures and spins, at each charge within 0.5 eV of the lowest in r²SCAN. HSE06's and rev-vdW-DF2's formation energies haven't been checked against measurements. The 4f electrons of Er are held in the core, in the metal too, which may move all these values alike by some tenths of an eV.", "r²SCAN+rVV10": {"program": "VASP, shifted towards our DFT code", "charge": 1, "energy_eV": -1.57}, "HSE06": {"program": "our DFT code", "charge": 1, "energy_eV": -1.5, "by_charge_with_fermi_level_at_valence_band_top_eV": {"+1": -2.87}}, "rev-vdW-DF2": {"program": "VASP, shifted towards our DFT code", "charge": 1, "energy_eV": -1.26}, "agreement": {"on_the_sign": "they agree", "spread_eV": 0.31, "spread_as_percent_of_the_mean_size": 21}}, "explaining_quantities": {"about": "These are for the first supercell, and the charges that came out stable, except those whose energy is only an estimate. Each functional relaxes from the last one's structure, and stops once it's predicted to gain under 8 meV more (16 in r²SCAN, after its first step), so distances may be a few hundredths of an Å off its own minimum, or still the last one's. One k-point can split bonds that should be equal, by as much as 6% for a soft centre in a narrow gap, and so a splitting of that size doesn't show a real distortion. A guest's move off its site may be false too. Orbitals are Kohn–Sham ones at the supercell's one k-point, which misses the band edges, and count from that functional's own valence-band top with no correction for the cell's charge, so they aren't transition levels. The nearest atoms needn't all be bonded.", "host_band_edges_on_r²SCAN+rVV10's_structure_with_the_mean_potentials_aligned": {"r²SCAN+rVV10": {"valence_band_top_eV": 0.0, "conduction_band_bottom_eV": 2.4}, "HSE06": {"valence_band_top_eV": -0.29, "conduction_band_bottom_eV": 2.46}}, "host_static_permittivity_in_r²SCAN_principal_values": [7.9, 7.9, 7.9], "r²SCAN+rVV10": {"moments_and_shares": "within VASP's atomic spheres", "nearest_atoms_of_the_replaced_atom_Å": {"Te": [2.83, 2.83, 2.83, 2.83]}, "by_charge": {"+1": {"no_atom_moved_in_this_functional": true, "nearest_atoms_Å": {"Te": [2.91, 2.91, 2.92, 2.92]}, "guest_off_its_site_Å": 0.01, "largest_move_of_a_host_atom_Å": 0.09, "the_cell's_moment_μB": 0, "highest_filled_orbital": {"eV": -0.35, "percent_on_the_guest": 1}, "lowest_empty_orbital": {"eV": 2.85, "percent_on_the_guest": 76}}}}, "HSE06": {"moments_and_shares": "Hirshfeld's and Voronoi's, in our DFT code", "nearest_atoms_of_the_replaced_atom_Å": {"Te": [2.83, 2.83, 2.83, 2.83]}, "by_charge": {"+1": {"no_atom_moved_in_this_functional": true, "nearest_atoms_Å": {"Te": [2.91, 2.91, 2.92, 2.92]}, "guest_off_its_site_Å": 0.01, "largest_move_of_a_host_atom_Å": 0.09, "the_cell's_moment_μB": 0, "highest_filled_orbital": {"eV": -0.37, "percent_on_the_guest": 0}, "lowest_empty_orbital": {"eV": 3.34, "percent_on_the_guest": 42}}}}, "DD-RSH-CAM": {"moments_and_shares": "Hirshfeld's and Voronoi's, in our DFT code", "nearest_atoms_of_the_replaced_atom_Å": {"Te": [2.84, 2.84, 2.84, 2.84]}, "by_charge": {"+1": {"no_atom_moved_in_this_functional": true, "nearest_atoms_Å": {"Te": [2.92, 2.92, 2.92, 2.92]}, "guest_off_its_site_Å": 0.01, "largest_move_of_a_host_atom_Å": 0.09, "the_cell's_moment_μB": 0, "highest_filled_orbital": {"eV": -0.38, "percent_on_the_guest": 0}, "lowest_empty_orbital": {"eV": 3.91, "percent_on_the_guest": 35}}, "0": {"nearest_atoms_Å": {"Te": [2.94, 2.95, 2.95, 3.12]}, "guest_off_its_site_Å": 0.47, "largest_move_of_a_host_atom_Å": 0.26, "the_cell's_moment_μB": 1, "moment_on_the_guest_μB": 0.38, "highest_filled_orbital": {"eV": 2.39, "percent_on_the_guest": 34}, "lowest_empty_orbital": {"eV": 4.11, "percent_on_the_guest": 26}}, "-1": {"nearest_atoms_Å": {"Te": [2.95, 2.97, 2.97, 3.15], "Mg": [3.52, 3.52, 3.53]}, "guest_off_its_site_Å": 0.49, "largest_move_of_a_host_atom_Å": 0.8, "the_cell's_moment_μB": 0, "highest_filled_orbital": {"eV": 1.82, "percent_on_the_guest": 17}, "lowest_empty_orbital": {"eV": 4.04, "percent_on_the_guest": 27}}}}}, "structure": {"host": {"relaxed_in": "r²SCAN+rVV10", "relaxed_by": "our DFT code", "cell": {"a": 6.458}, "sites": [["Mg", "3c", 0, 0.5, 0.5], ["Cd", "1a", 0, 0, 0], ["Te", "4e", 0.2529, 0.2529, 0.2529]], "starting_structure": "an ordered model of a disordered alloy, made by putting other elements into a structure from the Materials Project or the Crystallography Open Database and relaxing it with the learned potential PET-OMat"}, "defect_in_r²SCAN+rVV10": {"supercell_vectors_Å": [[6.458, -6.458, 6.458], [6.458, -6.458, -6.458], [6.458, 12.917, 0.0]], "the_16_nearest_atoms_from_the_guest_by_charge_Å": {"+1": [["Te", 1.69, 1.68, 1.68], ["Te", -1.68, -1.69, 1.67], ["Te", -1.68, 1.68, -1.69], ["Te", 1.67, -1.69, -1.69], ["Mg", -3.27, 3.26, 0.02], ["Mg", 3.27, 0.02, -3.27], ["Mg", -3.28, 0.0, 3.27], ["Mg", -0.01, 3.28, 3.27], ["Mg", 0.03, 3.28, -3.28], ["Mg", -3.28, -0.04, -3.28], ["Mg", 3.28, 3.27, -0.03], ["Mg", 3.28, -0.02, 3.27], ["Mg", 0.02, -3.29, 3.27], ["Mg", 3.28, -3.28, 0.02], ["Mg", -0.04, -3.29, -3.27], ["Mg", -3.28, -3.29, -0.03]]}}}, "notes": {"on all the methods": ["Charges from +1 to −3 were calculated, in a supercell of 48 atoms whose images lie 11.2 Å apart. There, at one mean-value k-point, away from Γ, VASP relaxed 55 defect structures with PBEsol, and then, with r²SCAN+rVV10, the best at each charge that the defect held. A relaxation stops, often at its first step in the second functional, once it is predicted to gain under 4 meV more in the first or 8 meV in the second (16 after its first step), and that gain is counted. One that runs out of steps may have up to 50 meV left. The size correction (after Kumagai and Oba) uses a static permittivity of 7.9. Of the structures in PBEsol, 28 began from random distortions, at charges of +1, 0 and −1. Where PBEsol left other forms near the best there, the lowest few were relaxed in r²SCAN+rVV10 too. Last, eight in PBEsol began from the best structure of a nearby charge. That stage found no clearly lower state that is counted.", "The 4f electrons of Er are held in the core, so any band edge, level or trapping that they would bring is left out.", "Only the nearest neighbours are listed, so longer bonds may be left out.", "Every value leaves out spin–orbit coupling, which in r²SCAN+rVV10 narrows the host's gap by 0.26 eV (11%).", "The host was relaxed with its symmetry kept. On a coarser k-mesh that both codes took, VASP's gap with the supercell's PAW files differs from our DFT code's in HSE06 by −0.081 eV (−3.0%), and in DD-RSH-CAM by −0.085 eV (−2.5%). The conduction-band bottom is set by our DFT code's gap, so depths below it from VASP's cells would change by as much against VASP's own.", "DD-RSH-CAM's share of exact exchange comes from the electronic permittivity in r²SCAN, and wasn't made self-consistent. Fitted to the screening in the random-phase approximation on r²SCAN's bands, its inverse range is 1.11 Å⁻¹.", "The search can still miss a lower structure. In 91 settled defects of a random sample, twelve further random starting structures at each charge that they held lowered the least energy at some Fermi level by over 0.1 eV in 11, in r²SCAN's first supercell. The median of those falls was 0.4 eV (17% of the gap), and the largest 1.9 eV. Counting unstable charges too, 27 of 424 states fell by over 0.1 eV. This record's values include no such further random structures.", "To scale any error here, 0.1 eV is 3.6% of this crystal's gap in HSE06. The tests and other runs of ours that the methods' notes cite mostly used earlier builds of the programs."], "on r²SCAN+rVV10": ["Aligned by the mean electrostatic potential, HSE06's valence-band top lies 0.29 eV below r²SCAN+rVV10's, and its conduction-band bottom 0.06 eV above r²SCAN+rVV10's, whose gap is 2.40 eV with the supercell's settings. Unless it is said below, a deep level stays put while those edges move, so its depth changes by that edge's shift.", "With r²SCAN+rVV10, VASP also relaxed the states that are stable or nearly so in a larger supercell, of 96 atoms whose images lie 15.8 Å apart, and corrected them likewise. That changed their energies by −0.03 eV at +1, −0.04 eV at 0, −0.03 eV at 0 with the electron trapped and 0.00 eV at −1. The results include those changes, while the structures are the first cell's. Any other charge takes the change of the nearest one that was repeated without a trapped carrier. Counting from the valence-band top, the first cell alone gave (+1/0) shallow, about 0.043 eV from the conduction-band bottom by a hydrogen-like model.", "The level (+1/0) is shallow: no deeper state of its electron was found by a search that began in PBEsol, and a hydrogen-like model with a calculated band mass of 0.2 free-electron masses binds it by roughly 0.043 eV. No negative state was found to be stable in the gap (though the crossing (+1/−1) lies only 0.12 eV inside the conduction band).", "At a charge of +1, it has 4 Te at 2.92 Å, where Cd had 4 Te at 2.83 Å.", "At a charge of −1 it or the atoms near it can rearrange, but the best such structure that was found misses being stable by 0.29 eV where it comes nearest: it has 4 Te at 2.91 to 3.13 Å and 3 Mg at 3.53 Å, where Cd had 4 Te at 2.83 Å, and lies 0.5 Å off the site, and 3 Mg atoms have moved 0.8 Å towards the defect's site.", "With the Fermi level at the valence-band top, the formation energy is 6.46 eV at a charge of −2 and 9.92 eV at −3. By these runs those charges are never stable, and in a larger cell the defect may not keep them.", "HSE06 often makes so wide a gap too narrow, by a few tenths of an eV or, in the widest, by over 2 eV, so levels may lie further from one edge or both than is given, and one just inside the true gap may be missed. The edges' error also passes into the formation energies of charged states, and of those with a shallow or localised carrier.", "The formation energies count from the elements at 0 K, and not from a real growth, since a compound that limits that is held out so that predictions can be checked on it. So they don't tell how readily the defect forms, and may be below zero."], "on HSE06": ["Our DFT code then relaxed the perfect cell and six of the defect's structures in HSE06, on the same lattice but without dispersion forces. The perfect cell's atoms hardly moved. The valence-band top and the gap of 2.75 eV are HSE06's by our DFT code for the crystal's own cell, whose atoms were relaxed likewise, but on a k-mesh and with its symmetry kept. That hardly changed the gap.", "At each structure's end our DFT code searched for a lower electronic state, with the net spin free. The atoms were held in that search, so it can miss a state that is lower only once they have moved. For the states that count it found none more than 0.03 eV lower.", "With r²SCAN+rVV10, VASP also relaxed the states that are stable or nearly so in a larger supercell, of 96 atoms whose images lie 15.8 Å apart, and corrected them likewise. That changed their energies by −0.03 eV at +1, −0.04 eV at 0 and 0.00 eV at −1. HSE06 wasn't run in that cell, and its energies at those charges are given the same changes. Any other charge takes the change of the nearest one that was repeated without a trapped carrier. Where its own electron is spread and not trapped, that state takes the change of the one without it.", "As the Fermi level rises through the gap, the defect's charge goes from +1 to 0. (+1/0) is shallow: no deeper state of its electron was found, and a hydrogen-like model with a calculated band mass of 0.2 free-electron masses binds it by roughly 0.043 eV. No negative state was found to be stable in the gap (though the crossing (+1/−1) lies only 0.09 eV inside the conduction band).", "Counting from the valence-band top, the study from r²SCAN+rVV10's energies, in the same gap, has (+1/0) shallow, about 0.043 eV from the conduction-band bottom by a hydrogen-like model.", "At a charge of +1, it has 4 Te at 2.92 Å, where Cd had 4 Te at 2.83 Å.", "At a charge of −1 it can rearrange, but the best such structure that was found misses being stable by 0.23 eV where it comes nearest: it has 4 Te at 2.95 to 3.15 Å and 3 Mg at 3.51 Å, where Cd had 4 Te at 2.83 Å, and lies 0.5 Å off the site, and 3 Mg atoms have moved 0.8 Å towards the defect's site.", "The defect's own relaxation in HSE06 gained 0.00 eV at +1, 0.00 eV at 0, 0.01 eV at −1, 0.01 eV at −2 and 0.02 eV at −3.", "A shallow level's depth isn't the hybrid's own, since the model takes the mass and permittivity that the study in r²SCAN used. HSE06 often makes so wide a gap too narrow, by a few tenths of an eV or, in the widest, by over 2 eV, so levels may lie further from one edge or both than is given, and one just inside the true gap may be missed."], "on DD-RSH-CAM": ["Our DFT code then relaxed the perfect cell and six of the defect's structures in DD-RSH-CAM, on the same lattice but without dispersion forces. The perfect cell's atoms moved by up to 0.01 Å, which gained 0.00 eV, and the defect's structures were given the same moves beforehand. The valence-band top and the gap of 3.36 eV are DD-RSH-CAM's by our DFT code for the crystal's own cell, whose atoms were relaxed likewise, but on a k-mesh and with its symmetry kept. That narrowed the gap by 0.01 eV. DD-RSH-CAM's share of exact exchange falls from 100% at short range to 18% at long range, which is the inverse of the crystal's electronic permittivity, and is half way between at 0.4 Å.", "At each structure's end our DFT code searched for a lower electronic state, with the net spin free. The atoms were held in that search, so it can miss a state that is lower only once they have moved. For the states that count it found none more than 0.03 eV lower.", "With r²SCAN+rVV10, VASP also relaxed the states that are stable or nearly so in a larger supercell, of 96 atoms whose images lie 15.8 Å apart, and corrected them likewise. That changed their energies by −0.03 eV at +1, −0.04 eV at 0 and 0.00 eV at −1. DD-RSH-CAM wasn't run in that cell, and its energies at those charges are given the same changes. Any other charge takes the change of the nearest one that was repeated without a trapped carrier. Where its own electron is spread and not trapped, that state takes the change of the one without it.", "As the Fermi level rises through the gap, the defect's charge goes from +1 to 0, then −1. (+1/0) lies 3.15 eV above the valence-band top and 0.20 eV below the conduction-band bottom. (0/−1) lies 3.24 eV above the valence-band top and 0.12 eV below the conduction-band bottom.", "Counting from the valence-band top, the study from r²SCAN+rVV10's energies, in HSE06's gap of 2.8 eV, has (+1/0) shallow, about 0.043 eV from the conduction-band bottom by a hydrogen-like model.", "At a charge of +1, it has 4 Te at 2.92 Å, where Cd had 4 Te at 2.84 Å. At a charge of 0, with one unpaired electron and 38% of the atoms' spin on one Er, it has 4 Te at 2.94 to 3.12 Å, where Cd had 4 Te at 2.84 Å, and lies 0.5 Å off the site. At a charge of −1, it has 4 Te at 2.95 to 3.15 Å and 3 Mg at 3.52 Å, where Cd had 4 Te at 2.84 Å, and lies 0.5 Å off the site, and 3 Mg atoms have moved 0.8 Å towards the defect's site.", "The defect's own relaxation in DD-RSH-CAM gained 0.00 eV at +1, 0.01 eV at 0, 0.01 eV at −1, 0.02 eV at −2 and 0.01 eV at −3.", "At a charge of 0 the defect can capture a hole from the valence-band top, which frees 3.15 eV. The atoms then move, by 9.2 amu^½ Å in mass-weighted distance, and give 0.78 eV to phonons, so the emission peaks at 2.37 eV. Of that relaxation, 0.09 eV is the correction for the cell's size, mostly for the ions' polarisation beyond it. The motion and its forces are only those within the cell. By the forces that set off that motion, the phonons' mean energy is 19 meV, and so the Huang–Rhys factor is 42. That makes the band 0.29 eV wide at half its height in the cold, and 0.48 eV at 300 K. The two states' parabolas cross 1.8 eV up, which is the classical barrier to capture without light. Any error in DD-RSH-CAM's gap passes into these energies. Stiff modes rule the phonons' mean energy, so the Huang–Rhys factor is a lower bound. This isn't the light of a transition within Er's own d or f shells, which wasn't calculated. This hybrid's light, as it's calculated here, wasn't checked against measurement.", "The charge 0 is stable by only 0.05 eV, which is within this method's error, so it may not be stable at all."]}, "run_times": ["HSE06 single point, with a search for lower states, in our DFT code (48 atoms): 847 s on 8 vCPUs (Intel Xeon).", "HSE06 relaxation, with a search for lower states, in our DFT code, 7 runs (48 atoms): 357 to 1,464 s each on 8 vCPUs (AMD EPYC, Intel Xeon).", "HSE06 band edges of the host in our DFT code, 2 runs (8 atoms): 18 to 24 s each on 16 vCPUs (AMD EPYC).", "HSE06 relaxation of the host's own cell in our DFT code (8 atoms): 12 s on 8 vCPUs (Intel Xeon).", "DD-RSH-CAM single point, with a search for lower states, in our DFT code, 2 runs (48 atoms): 281 to 436 s each on 8 vCPUs (Intel Xeon).", "DD-RSH-CAM relaxation, with a search for lower states, in our DFT code, 7 runs (48 atoms): 628 to 6,296 s each on 8 vCPUs (AMD EPYC, Intel Xeon).", "DD-RSH-CAM band edges of the host in our DFT code, 2 runs (8 atoms): 25 to 30 s each on 16 vCPUs (AMD EPYC).", "DD-RSH-CAM relaxation of the host's own cell in our DFT code (8 atoms): 51 s on 8 vCPUs (Intel Xeon).", "HSE06 single point of a reference in our DFT code, 2 runs (2 atoms): 21 to 38 s each on 8 vCPUs (AMD EPYC).", "r²SCAN+rVV10 single point, with a search for lower states, in our DFT code, 2 runs (48 atoms): 85 to 210 s each on 8 vCPUs (Intel Xeon).", "r²SCAN+rVV10 single point of a reference in our DFT code, 2 runs (2 atoms): 4 to 5 s each on 8 vCPUs (AMD EPYC)."]}